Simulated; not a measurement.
{"series": "Au on C's site in different crystals, at a charge of +3, as a scatterer of heat", "what_changes": "the host, in order of its own conductivity", "about": "These values are gathered from the members' own records, and the series may have further members that aren't given here. A pair of members is compared in the methods that have both. The methods disagree on it if two put it in opposite orders, each by more than any stated margin, and it's otherwise too close to tell if one is within that margin. Signs are counted likewise. A percentage is null where the mean size is within the margin. Agreement between methods doesn't show that they're right.", "quantities": [{"quantity": "the thermal resistivity that 1e20 defects per cm³ add at 300 K, in m K/kW", "methods_and_checks": ["Each value is from VASP's force constants in that method, our T-matrix for one defect, and phono3py's Boltzmann equation, with our own sum over the three lowest branches. HSE06 and PBEsol take part of their force constants from r²SCAN, so the three aren't independent. Scattering by free carriers is left out, and for dopants that give them the measured added resistivity is typically four times r²SCAN's. For other impurities r²SCAN's is typically off by a factor of 1.6, either way. Both missed our pass mark of 1.5. Defects nearly always lower the conductivity, so the tally of signs says little here."], "members": [{"member": "4H-SiC", "note": "It's at 2b (0.3333, 0.6667, 0.4381).", "r²SCAN": 5.65, "HSE06": 5.45, "PBEsol": 5.77}, {"member": "3C-SiC", "r²SCAN": 4.82, "HSE06": 4.68, "PBEsol": 4.92}], "agreement": {"all methods": {"on_each_member's_sign": {"agree": 2, "disagree": 0}, "on_each_pair's_order": {"agree": 1, "disagree": 0}}, "HSE06 against r²SCAN": {"on_each_member's_sign": {"agree": 2, "disagree": 0}, "on_each_pair's_order": {"agree": 1, "disagree": 0}, "mean_difference": -0.17, "mean_absolute_difference_as_percent_of_the_mean_size": 3.2, "mean_absolute_difference_in_changes_between_members_as_percent_of_their_mean_size": 7.2}, "PBEsol against r²SCAN": {"on_each_member's_sign": {"agree": 2, "disagree": 0}, "on_each_pair's_order": {"agree": 1, "disagree": 0}, "mean_difference": 0.11, "mean_absolute_difference_as_percent_of_the_mean_size": 2.1, "mean_absolute_difference_in_changes_between_members_as_percent_of_their_mean_size": 2.4}}}, {"quantity": "the fall in the conductivity, as a mean over directions, at 300 K with 1e20 defects per cm³, in per cent", "methods_and_checks": ["Each value is from VASP's force constants in that method, our T-matrix for one defect, and phono3py's Boltzmann equation, with our own sum over the three lowest branches. HSE06 and PBEsol take part of their force constants from r²SCAN, so the three aren't independent. Scattering by free carriers is left out, and for dopants that give them the measured added resistivity is typically four times r²SCAN's. For other impurities r²SCAN's is typically off by a factor of 1.6, either way. Both missed our pass mark of 1.5. Defects nearly always lower the conductivity, so the tally of signs says little here."], "members": [{"member": "4H-SiC", "note": "It's at 2b (0.3333, 0.6667, 0.4381).", "r²SCAN": 70.0, "HSE06": 71.2, "PBEsol": 70.5}, {"member": "3C-SiC", "r²SCAN": 69.7, "HSE06": 70.7, "PBEsol": 69.5}], "agreement": {"margin": 1.0, "all methods": {"on_each_member's_sign": {"agree": 2, "disagree": 0}, "on_each_pair's_order": {"agree": 0, "disagree": 0, "too_close_to_tell": 1}}, "HSE06 against r²SCAN": {"on_each_member's_sign": {"agree": 2, "disagree": 0}, "on_each_pair's_order": {"agree": 0, "disagree": 0, "too_close_to_tell": 1}, "mean_difference": 1.1, "mean_absolute_difference_as_percent_of_the_mean_size": 1.6, "mean_absolute_difference_in_changes_between_members_as_percent_of_their_mean_size": null}, "PBEsol against r²SCAN": {"on_each_member's_sign": {"agree": 2, "disagree": 0}, "on_each_pair's_order": {"agree": 0, "disagree": 0, "too_close_to_tell": 1}, "mean_difference": 0.15, "mean_absolute_difference_as_percent_of_the_mean_size": 0.5, "mean_absolute_difference_in_changes_between_members_as_percent_of_their_mean_size": null}}}, {"quantity": "the guest's mean stiffness against being moved alone, as a change in per cent from that of the atom that it replaces", "methods_and_checks": ["Each value is from VASP's force constants in that method, our T-matrix for one defect, and phono3py's Boltzmann equation, with our own sum over the three lowest branches. HSE06 and PBEsol take part of their force constants from r²SCAN, so the three aren't independent. Scattering by free carriers is left out, and for dopants that give them the measured added resistivity is typically four times r²SCAN's. For other impurities r²SCAN's is typically off by a factor of 1.6, either way. Both missed our pass mark of 1.5."], "members": [{"member": "4H-SiC", "note": "It's at 2b (0.3333, 0.6667, 0.4381).", "r²SCAN": -34.0, "HSE06": -39.0, "PBEsol": -35.0}, {"member": "3C-SiC", "r²SCAN": -32.0, "HSE06": -38.0, "PBEsol": -34.0}], "agreement": {"margin": 2.0, "all methods": {"on_each_member's_sign": {"agree": 2, "disagree": 0}, "on_each_pair's_order": {"agree": 0, "disagree": 0, "too_close_to_tell": 1}}, "HSE06 against r²SCAN": {"on_each_member's_sign": {"agree": 2, "disagree": 0}, "on_each_pair's_order": {"agree": 0, "disagree": 0, "too_close_to_tell": 1}, "mean_difference": -5.5, "mean_absolute_difference_as_percent_of_the_mean_size": 16.7, "mean_absolute_difference_in_changes_between_members_as_percent_of_their_mean_size": null}, "PBEsol against r²SCAN": {"on_each_member's_sign": {"agree": 2, "disagree": 0}, "on_each_pair's_order": {"agree": 0, "disagree": 0, "too_close_to_tell": 1}, "mean_difference": -1.5, "mean_absolute_difference_as_percent_of_the_mean_size": 4.5, "mean_absolute_difference_in_changes_between_members_as_percent_of_their_mean_size": null}}}]}